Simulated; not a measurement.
{"formula": "MgTaNbO6", "space_group": "P2_12_12", "property": "relaxed structure and formation energy", "method": {"name": "r²SCAN", "program": "dft", "known_error": "On oxides and halides in our tests, it missed measured formation enthalpies by 0.07 eV per atom and volumes by 1% on average. Its competing phases and elements may have used any of our builds. Put on one zero, their energies agreed within 0.13 meV per atom in nine of ten, but about one magnetic run in fifty ended in another state."}, "notes": ["A learned potential took the relaxation's first steps, and DFT finished it. No distortion of lower symmetry was looked for, except any that an order of spins or orbitals brings, so the crystal may be unstable against one.", "The values with spin–orbit coupling rest on a further run, with no atom moved. All the others leave it out.", "The hull is built from a list of measured and predicted phases of these elements, in the same method. Most of those were relaxed by a learned potential and then loosely by DFT, which in a few left the potential's cell as it was.", "In our tests the cohesive energies of 22 transition metals missed by 0.4 eV per atom on average, and a compound carries its elements' errors in proportion.", "A label such as Mg1 counts that element's sites, in the structure's order.", "The formation energy is relative to hcp Mg, bcc Ta, bcc Nb and O₂ molecules.", "Our list of phases has no other structure of this formula, so none was compared.", "In a wide-gap oxide of Ti, V, Nb, Ta, Mo or W, the gap in r²SCAN is typically 0 to 15% below the measured edge of absorption, by our tests."], "structure": {"cell": {"a": 5.034, "b": 14.202, "c": 5.715}, "sites": [["Mg", "2a", 0, 0, 0.0812], ["Mg", "2b", 0, 0.5, 0.5927], ["Ta", "4c", 0.0051, 0.3394, 0.0721], ["Nb", "4c", 0.005, 0.1588, 0.5659], ["O", "4c", 0.1593, 0.079, 0.3634], ["O", "4c", 0.1599, 0.4204, 0.8675], ["O", "4c", 0.1664, 0.7436, 0.375], ["O", "4c", 0.1712, 0.755, 0.8758], ["O", "4c", 0.1785, 0.0959, 0.8529], ["O", "4c", 0.1787, 0.4039, 0.3568]], "relaxed_in": "r²SCAN", "before_relaxation": {"source": "a guess, made by putting other elements into another crystal's structure, and relaxing or resizing it with learned potentials", "space_group": "P2_12_12", "cell": {"a": 5.027, "b": 14.221, "c": 5.712}, "sites": [["Mg", "2a", 0, 0, 0.0769], ["Mg", "2b", 0, 0.5, 0.5946], ["Ta", "4c", 0.0058, 0.339, 0.0722], ["Nb", "4c", 0.0061, 0.1582, 0.563], ["O", "4c", 0.1598, 0.0788, 0.3589], ["O", "4c", 0.1609, 0.4208, 0.8687], ["O", "4c", 0.1643, 0.7434, 0.3749], ["O", "4c", 0.1703, 0.7548, 0.8757], ["O", "4c", 0.1798, 0.0957, 0.8495], ["O", "4c", 0.1805, 0.4042, 0.3576]]}}, "values": {"formation_energy_eV_per_atom": -3.067, "energy_above_hull_meV_per_atom": 0, "cohesive_energy_eV_per_atom": 6.75, "band_gap_eV": 4.21, "gap_is_direct": true, "least_direct_gap_eV": 4.21, "density_g_per_cm3": 6.41, "volume_Å3_per_atom": 11.35, "magnetic_order": "none", "formation_energy_with_spin_orbit_eV_per_atom": -3.065, "band_gap_with_spin_orbit_eV": 4.2, "least_direct_gap_with_spin_orbit_eV": 4.2, "dimensions_of_bonding": 3, "is_polar": false, "nearest_neighbours_Å": {"Nb–O": 1.8, "Ta–O": 1.82, "Mg–O": 2.06}, "neighbours": {"Mg1 and Mg2": "6 O at 2.06 to 2.12 Å [MgO₆ octahedron, angles 81 to 103°]", "Ta": "6 O at 1.82 to 2.26 Å [TaO₆ octahedron, uneven bonds, angles 76 to 105°]", "Nb": "6 O (5 at 1.80 to 2.07 and 1 at 2.33 Å) [NbO₆ octahedron, uneven bonds, angles 75 to 106°]", "O1": "1 Nb at 1.80 Å and 2 Mg at 2.06 and 2.12 Å", "O2": "1 Ta at 1.82 Å and 2 Mg at 2.07 and 2.10 Å", "O3": "2 Nb at 1.96 and 2.07 Å and 1 Ta at 2.26 Å", "O4": "2 Ta at 1.96 and 2.04 Å (133° apart) and 1 Nb at 2.33 Å", "O5 and O6": "1 Ta at 1.93 to 2.06 Å, 1 Nb at 1.92 to 2.06 Å and 1 Mg at 2.09 to 2.12 Å"}, "shortest_distances_of_other_pairs_Å": {"Mg–Mg": 3.13, "Ta–Nb": 3.26, "Mg–Nb": 3.48, "Mg–Ta": 3.49, "Ta–Ta": 3.67, "Nb–Nb": 3.69}, "lowest_mixture_of_other_formulas": [{"formula": "MgNb2O6", "space_group": "Pbcn", "share_of_atoms": 0.5, "formation_energy_eV_per_atom": -2.993, "structure_is_from": "the Materials Project"}, {"formula": "MgTa2O6", "space_group": "Pbcn", "share_of_atoms": 0.5, "formation_energy_eV_per_atom": -3.141, "structure_is_by_analogy": true}], "energy_above_that_mixture_meV_per_atom": 0}, "notes_on_the_results": {"notes": ["Through its 6 O, each Mg shares edges with 2 Mg, and corners with 4 Ta and 4 Nb. Through its 6 O, Ta shares edges with 2 Nb, and corners with 4 Mg, 2 Ta (Ta–O–Ta 133°) and 2 Nb. Through its 6 O, Nb shares edges with 2 Ta, and corners with 4 Mg, 2 Ta and 2 Nb (Nb–O–Nb 132°).", "The MgTa₂O₆ in the mixture lies 6 meV per atom below a measured form, which is in space group P4_2/mnm (COD 2002433).", "The relaxed crystal is itself among the listed phases, one built by analogy with a form of MnTaNbO₆.", "No moments survive from a start with parallel spins.", "The band gap is direct, at Γ."]}, "run_times": {"relaxation_and_ground_state": ["The learned potential PET-MAD, first guess at the structure, which DFT may not use (36 atoms): 12 s on 4 vCPUs (Intel Xeon).", "r²SCAN single point, 2 runs (36 atoms): 19 s (18 k-points) and 50 s (24 k-points, spin-polarised) on 4 vCPUs (AMD EPYC).", "r²SCAN single point (36 atoms, 100 k-points): 21 s on 16 vCPUs (AMD EPYC).", "r²SCAN relaxation (36 atoms, 24 k-points, 6 steps): 20 s on 16 vCPUs (AMD EPYC).", "r²SCAN single point with band energies (36 atoms, 24 k-points, bands at 47 k-points): 21 s on 16 vCPUs (AMD EPYC).", "r²SCAN single point with band energies (36 atoms, 24 k-points, bands at 4 k-points): 29 s on 4 vCPUs (AMD EPYC).", "r²SCAN+SOC single point with band energies (36 atoms, 18 k-points, bands at 12 k-points): 32 s on 16 vCPUs (AMD EPYC).", "Together these used 32 vCPU-minutes."]}}